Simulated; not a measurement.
{"formula": "ZrO2", "space_group": "P2_1/c", "property": "a dopant's or impurity's charge states, levels and formation energy", "of": {"defect": "Mg on Zr's site"}, "series": ["Guests on Zr's site in ZrO2 (P2_1/c)", "Mg on Zr's site in different crystals"], "results": {"r²SCAN": {"method": {"name": "r²SCAN supercell at one k-point, searched from several starting structures in PBEsol, corrected for its size, and set against HSE06's band edges, with the energies of the states that are stable or nearly so from a larger supercell of 144 atoms", "program": "VASP 6.6.1 for the supercells and the alignment of the band edges, and our DFT code for the host's permittivities, gap in HSE06 and competing phases, with our own scripts for the search, the relaxations and the size correction", "known_error": "As it's run here, against 16 measured levels of s and p elements on a site (12 in Si or Ge), this method was 0.09 eV off on average, or 7% of the gap (34% at worst), where guessing mid-gap is 31% off. That passed our mark. It gave no value for 2 more. The tests of the method as it's run here weren't blind: the calculation, and our rules for which values count, were refined after results on those cases had been seen, though nothing was fitted to them. Formation energies were checked only for 8 interstitial 3d metals in Si, and were 0.43 eV (16%) from measured ones on average, and mostly too low.", "formation_energies": "They are VASP's, all raised by 0.03 eV, which is our DFT code's difference from it on single points at a charge of −2, each with its own elements. That is because VASP's PAW files here are lighter."}, "values": {"host_band_gap_in_HSE06_eV": 5.21, "stable_charges": [1, 0, -2], "further_charges_may_be_stable": true, "transition_levels": [{"charges": "+1/0", "above_valence_band_eV": 0.91, "below_conduction_band_eV": 4.3}, {"charges": "0/-2", "above_valence_band_eV": 1.26, "below_conduction_band_eV": 3.95}], "formation_energy_with_fermi_level_at_valence_band_top_eV": {"+1": 2.31, "0": 3.22, "-2": 5.73}, "formation_energy_with_fermi_level_in_mid_gap_eV": 0.52, "growth_for_these_energies": {"favours_the_defect": "most", "chemical_potentials_from_elements_at_0_K_eV": {"Mg": -4.85, "Zr": -9.04}, "in_equilibrium_with": ["O₂ gas at 1000 K and 1 bar", "solid MgO from the Materials Project"]}, "unpaired_electrons": {"+1": 1, "0": 0, "-2": 0}}, "bader_charges": {"method": "Bader's partition of r²SCAN's density in our DFT code, on VASP's structures and spins, in units of e. They are usually much smaller than formal charges.", "by_the_cell's_charge": {"+1": {"guest": 1.77, "atom_that_it_replaces": 2.69, "nearest_neighbours": [{"element": "O", "count": 7, "mean_charge": -1.12, "in_the_perfect_crystal": -1.35}]}, "0": {"guest": 1.78, "atom_that_it_replaces": 2.69, "nearest_neighbours": [{"element": "O", "count": 7, "mean_charge": -1.21, "in_the_perfect_crystal": -1.35}]}, "−2": {"guest": 1.78, "atom_that_it_replaces": 2.69, "nearest_neighbours": [{"element": "O", "count": 7, "mean_charge": -1.37, "in_the_perfect_crystal": -1.35}]}}}, "second_code": {"method": "Our DFT code repeated the stable states in r²SCAN as single points on VASP's structures and spins, with its own PAW files and its own energies of the elements. It then searched each for a lower electronic state, with the spin free and the atoms held. The structures, the band edges, any change in a larger supercell and any hydrogen-like estimate are taken from the first calculation, so those aren't checked.", "levels_above_valence_band": {"(+1/0)": {"VASP_eV": 0.91, "dft_eV": 0.96, "difference_as_percent_of_the_gap": 0.9}, "(0/−2)": {"VASP_eV": 1.26, "dft_eV": 1.25, "difference_as_percent_of_the_gap": -0.1}}, "formation_energy_from_the_elements_in_mid_gap": {"VASP_eV": 4.69, "dft_eV": 4.72, "difference_as_percent": 0.6}, "search_by_charge": {"+1": "It found no state more than 0.05 eV lower.", "0": "It found no state more than 0.05 eV lower.", "−2": "It found no state more than 0.05 eV lower."}}, "g0w0": {"method": "Our DFT code ran G₀W₀ from r²SCAN, without spin–orbit coupling, on the host's own cell, with a k-mesh of 3×3×3, and on the defect's closed shells, with the supercell's 72 sites and one k-point. A closed shell's quasiparticle gives the level with the atoms held, and our own code corrects that for the cell's size, taking its charge as a point. VASP's energy of the relaxation that follows is added where an electron leaves, and subtracted where one arrives. A level that takes several electrons at once is the mean of its steps. These levels weren't converged in the cell's size or checked against measurements, and a d or f level can depend strongly on the functional from which G₀W₀ starts.", "host's_gap_eV": 5.5, "levels": {"(+1/0)": {"r²SCAN's_level_as_percent_of_HSE06's_gap": 17, "no_value_in_G₀W₀": "Some of the charge went to a band."}}}}, "HSE06": {"method": {"name": "HSE06 supercell at one k-point, with the atoms relaxed from where r²SCAN left them after a search in PBEsol, and also from where the other hybrid did, and corrected for its size, with r²SCAN's changes of energy in a larger supercell of 144 atoms", "program": "Our DFT code, after the semilocal runs in VASP 6.6.1, with our own scripts for the search, the relaxations and the size correction", "known_error": "As it's run here, against 18 measured levels of s and p elements on a site (13 in Si or Ge), this method was 0.08 eV off on average, or 9% of the gap (36% at worst), and mostly too high, where guessing mid-gap is 32% off. That passed our mark. The tests of the method as it's run here weren't blind: the calculation, and our rules for which values count, were refined after results on those cases had been seen, though nothing was fitted to them."}, "values": {"host_band_gap_eV": 5.29, "stable_charges": [1, 0, -2], "further_charges_may_be_stable": true, "transition_levels": [{"charges": "+1/0", "above_valence_band_eV": 1.04, "below_conduction_band_eV": 4.24}, {"charges": "0/-2", "above_valence_band_eV": 1.37, "below_conduction_band_eV": 3.92}]}}, "DD-RSH-CAM": {"method": {"name": "DD-RSH-CAM supercell at one k-point, with the atoms relaxed from where r²SCAN left them after a search in PBEsol, and also from where the other hybrid did, and corrected for its size, with r²SCAN's changes of energy in a larger supercell of 144 atoms", "program": "Our DFT code, after the semilocal runs in VASP 6.6.1, with our own scripts for the search, the relaxations and the size correction", "known_error": "As it's run here, against 16 measured levels of s and p elements on a site (13 in Si or Ge), this method was 0.10 eV off on average, or 10% of the gap (42% at worst), and mostly too high, where guessing mid-gap is 31% off. That passed our mark. It gave no value for 2 more. The tests of the method as it's run here weren't blind: the calculation, and our rules for which values count, were refined after results on those cases had been seen, though nothing was fitted to them."}, "values": {"host_band_gap_eV": 6.33, "stable_charges": [1, 0, -2], "further_charges_may_be_stable": true, "transition_levels": [{"charges": "+1/0", "above_valence_band_eV": 1.84, "below_conduction_band_eV": 4.48}, {"charges": "0/-2", "above_valence_band_eV": 2.06, "below_conduction_band_eV": 4.27}]}}}, "agreement": "The functionals r²SCAN, HSE06 and DD-RSH-CAM agree that this defect can turn positive (a donor level) or negative (an acceptor level), and that it is stable at a charge of +1, 0 and −2. A level counts here however deep it is, and needn't dope the crystal. Further charges may be stable in each. Of the levels that can be compared, (+1/0) differs most: r²SCAN, HSE06 and DD-RSH-CAM put it 17%, 20% and 29% of the way up their gaps, and differ by 12% of the gap. These results aren't independent: the hybrids start from r²SCAN's structures and spins, or from each other's, and try no other charge, and r²SCAN takes HSE06's band edges.", "formation_energy_from_the_elements_in_mid_gap": {"about": "The guest comes from its element at 0 K, and any atom that it replaces returns to its own, so no compound limits their chemical potentials. The Fermi level is in the middle of HSE06's gap, and each method has its own lowest charge there. The elements have r²SCAN's structures and magnetic orders in each method, but for weak moments and moves worth under 0.05 eV, and any change that r²SCAN found in a larger supercell is added in each. Unless it's noted otherwise, the r²SCAN and rev-vdW-DF2 values are VASP's, shifted by our DFT code's difference from it on single points in r²SCAN. The HSE06 value comes from the same code and supercells as its levels, with no dispersion forces. The rev-vdW-DF2 value comes from single points in VASP on r²SCAN's structures and spins, at each charge within 0.5 eV of the lowest in r²SCAN. HSE06's and rev-vdW-DF2's formation energies haven't been checked against measurements. HSE06's value rests on elemental Zr, and a hybrid is poorly suited to a metal with partly filled d bands.", "r²SCAN": {"program": "VASP, shifted towards our DFT code", "charge": -2, "energy_eV": 4.72}, "HSE06": {"program": "our DFT code", "charge": -2, "energy_eV": 4.86, "by_charge_with_fermi_level_at_valence_band_top_eV": {"+1": 6.36, "0": 7.41, "−2": 10.14}}, "rev-vdW-DF2": {"program": "VASP, shifted towards our DFT code", "charge": -2, "energy_eV": 4.22}, "agreement": {"on_the_sign": "they agree", "spread_eV": 0.64, "spread_as_percent_of_the_mean_size": 14}}, "explaining_quantities": {"about": "These are for the first supercell, and the charges that came out stable, except those whose energy is only an estimate. Each functional relaxes from the last one's structure, and stops once it's predicted to gain under 8 meV more (16 in r²SCAN, after its first step), so distances may be a few hundredths of an Å off its own minimum, or still the last one's. One k-point can split bonds that should be equal, by as much as 6% for a soft centre in a narrow gap, and so a splitting of that size doesn't show a real distortion. A guest's move off its site may be false too. Orbitals are Kohn–Sham ones at the supercell's one k-point, which misses the band edges, and count from that functional's own valence-band top with no correction for the cell's charge, so they aren't transition levels. The nearest atoms needn't all be bonded.", "host_band_edges_on_r²SCAN's_structure_with_the_mean_potentials_aligned": {"r²SCAN": {"valence_band_top_eV": 0.0, "conduction_band_bottom_eV": 4.15}, "HSE06": {"valence_band_top_eV": -0.7, "conduction_band_bottom_eV": 4.51}}, "host_static_permittivity_in_r²SCAN_principal_values": [16.5, 21.0, 22.8], "r²SCAN": {"moments_and_shares": "within VASP's atomic spheres", "nearest_atoms_of_the_replaced_atom_Å": {"O": [2.06, 2.07, 2.15, 2.16, 2.17, 2.26, 2.26]}, "by_charge": {"+1": {"nearest_atoms_Å": {"O": [2.03, 2.04, 2.05, 2.06, 2.17, 2.23, 2.4]}, "guest_off_its_site_Å": 0.43, "largest_move_of_a_host_atom_Å": 1.22, "the_cell's_moment_μB": 1, "moment_on_the_guest_μB": 0.0, "highest_filled_orbital": {"eV": -0.04, "percent_on_the_guest": 0}, "lowest_empty_orbital": {"eV": 1.03, "percent_on_the_guest": 0}}, "0": {"nearest_atoms_Å": {"O": [2.05, 2.05, 2.08, 2.12, 2.26, 2.28, 2.36]}, "guest_off_its_site_Å": 0.24, "largest_move_of_a_host_atom_Å": 0.82, "the_cell's_moment_μB": 0, "highest_filled_orbital": {"eV": 0.13, "percent_on_the_guest": 0}, "lowest_empty_orbital": {"eV": 3.7, "percent_on_the_guest": 0}}, "-2": {"no_atom_moved_in_this_functional": true, "nearest_atoms_Å": {"O": [2.05, 2.08, 2.17, 2.21, 2.25, 2.3, 2.46]}, "guest_off_its_site_Å": 0.08, "largest_move_of_a_host_atom_Å": 0.12, "the_cell's_moment_μB": 0, "highest_filled_orbital": {"eV": 0.05, "percent_on_the_guest": 0}, "lowest_empty_orbital": {"eV": 4.36, "percent_on_the_guest": 0}}}}, "HSE06": {"moments_and_shares": "Hirshfeld's and Voronoi's, in our DFT code", "nearest_atoms_of_the_replaced_atom_Å": {"O": [2.06, 2.06, 2.15, 2.15, 2.17, 2.26, 2.27]}, "by_charge": {"+2": {"is_settled": false, "nearest_atoms_Å": {"O": [1.99, 2.05, 2.09, 2.22, 2.23, 2.35, 2.7]}, "guest_off_its_site_Å": 0.37, "largest_move_of_a_host_atom_Å": 1.06, "the_cell's_moment_μB": 0, "highest_filled_orbital": {"eV": -0.08, "percent_on_the_guest": 0}, "lowest_empty_orbital": {"eV": 1.81, "percent_on_the_guest": 0}}, "+1": {"nearest_atoms_Å": {"O": [2.03, 2.06, 2.07, 2.08, 2.2, 2.26, 2.45]}, "guest_off_its_site_Å": 0.45, "largest_move_of_a_host_atom_Å": 1.31, "the_cell's_moment_μB": 1, "moment_on_the_guest_μB": 0.01, "highest_filled_orbital": {"eV": -0.05, "percent_on_the_guest": 0}, "lowest_empty_orbital": {"eV": 2.71, "percent_on_the_guest": 1}}, "0": {"nearest_atoms_Å": {"O": [2.06, 2.07, 2.08, 2.14, 2.27, 2.29, 2.39]}, "guest_off_its_site_Å": 0.25, "largest_move_of_a_host_atom_Å": 0.84, "the_cell's_moment_μB": 0, "highest_filled_orbital": {"eV": 0.12, "percent_on_the_guest": 1}, "lowest_empty_orbital": {"eV": 5.21, "percent_on_the_guest": 0}}, "-2": {"nearest_atoms_Å": {"O": [2.04, 2.09, 2.16, 2.22, 2.25, 2.31, 2.48]}, "guest_off_its_site_Å": 0.09, "largest_move_of_a_host_atom_Å": 0.14, "the_cell's_moment_μB": 0, "highest_filled_orbital": {"eV": 0.01, "percent_on_the_guest": 0}, "lowest_empty_orbital": {"eV": 5.49, "percent_on_the_guest": 0}}}}, "DD-RSH-CAM": {"moments_and_shares": "Hirshfeld's and Voronoi's, in our DFT code", "nearest_atoms_of_the_replaced_atom_Å": {"O": [2.05, 2.07, 2.14, 2.14, 2.16, 2.27, 2.29]}, "by_charge": {"+2": {"is_settled": false, "nearest_atoms_Å": {"O": [1.99, 2.06, 2.1, 2.21, 2.25, 2.33, 2.71]}, "guest_off_its_site_Å": 0.39, "largest_move_of_a_host_atom_Å": 1.08, "the_cell's_moment_μB": 0, "highest_filled_orbital": {"eV": -0.08, "percent_on_the_guest": 0}, "lowest_empty_orbital": {"eV": 3.54, "percent_on_the_guest": 0}}, "+1": {"nearest_atoms_Å": {"O": [2.0, 2.05, 2.07, 2.07, 2.2, 2.28, 2.49]}, "guest_off_its_site_Å": 0.48, "largest_move_of_a_host_atom_Å": 1.42, "the_cell's_moment_μB": 1, "moment_on_the_guest_μB": 0.01, "highest_filled_orbital": {"eV": -0.04, "percent_on_the_guest": 0}, "lowest_empty_orbital": {"eV": 4.33, "percent_on_the_guest": 1}}, "0": {"nearest_atoms_Å": {"O": [2.06, 2.06, 2.07, 2.15, 2.27, 2.28, 2.41]}, "guest_off_its_site_Å": 0.26, "largest_move_of_a_host_atom_Å": 0.86, "the_cell's_moment_μB": 0, "highest_filled_orbital": {"eV": 0.08, "percent_on_the_guest": 0}, "lowest_empty_orbital": {"eV": 6.33, "percent_on_the_guest": 0}}, "-2": {"nearest_atoms_Å": {"O": [2.05, 2.09, 2.15, 2.23, 2.24, 2.35, 2.49]}, "guest_off_its_site_Å": 0.09, "largest_move_of_a_host_atom_Å": 0.14, "the_cell's_moment_μB": 0, "highest_filled_orbital": {"eV": 0.0, "percent_on_the_guest": 0}, "lowest_empty_orbital": {"eV": 6.53, "percent_on_the_guest": 0}}}}}, "structure": {"host": {"relaxed_in": "r²SCAN", "relaxed_by": "our DFT code", "cell": {"a": 5.153, "b": 5.225, "c": 5.33, "beta": 99.41}, "sites": [["Zr", "4e", 0.2239, 0.0421, 0.2903], ["O", "4e", 0.0504, 0.7427, 0.5221], ["O", "4e", 0.4311, 0.167, 0.6554]], "starting_structure": "a measured one from the Crystallography Open Database"}, "defect_in_r²SCAN": {"supercell_vectors_Å": [[6.014, -5.225, -5.27], [6.014, 5.225, -5.27], [3.43, 0.0, 10.51]], "the_16_nearest_atoms_from_the_guest_by_charge_Å": {"+1": [["O", -1.29, 1.23, 0.98], ["O", 2.0, 0.01, -0.45], ["O", -0.75, -1.51, 1.17], ["O", -0.32, -1.41, -1.47], ["O", -0.68, 1.18, -1.69], ["O", 1.13, 0.67, 1.79], ["O", 1.85, 1.32, -0.76], ["Zr", -1.82, -2.53, -0.47], ["Zr", -2.3, -0.37, 2.15], ["O", -3.07, -1.03, 0.28], ["Zr", -1.81, 2.67, -0.47], ["Zr", 0.01, 2.23, 2.5], ["Zr", -1.36, -0.33, -3.07], ["Zr", 2.88, -0.22, 2.21], ["Zr", 0.79, 2.28, -2.74], ["O", 1.76, -1.87, 2.75]], "0": [["O", -0.62, -1.3, -1.46], ["O", 1.81, -0.92, 0.32], ["O", 1.18, 1.72, 0.09], ["O", -1.06, -1.35, 1.24], ["O", 1.1, 1.26, 1.52], ["O", -1.53, 1.32, 1.05], ["O", -0.97, 1.32, -1.7], ["Zr", -2.15, -2.36, -0.42], ["Zr", 2.62, -0.25, 2.11], ["Zr", -2.62, -0.23, 2.22], ["Zr", -1.69, -0.21, -3.04], ["Zr", -2.09, 2.78, -0.41], ["Zr", -0.44, 2.43, 2.57], ["O", -3.42, -0.95, 0.37], ["O", 1.3, -1.58, 2.95], ["O", 2.24, -1.75, -2.37]], "-2": [["O", 1.72, -1.07, 0.25], ["O", 1.11, 1.58, -0.78], ["O", 0.72, 0.71, 1.92], ["O", -0.74, -1.45, -1.49], ["O", -1.67, 1.16, 0.97], ["O", -1.19, -1.57, 1.19], ["O", -1.28, 1.15, -1.76], ["Zr", 2.39, -0.4, 2.12], ["Zr", -0.49, 2.17, 2.56], ["Zr", -2.26, -2.53, -0.47], ["Zr", 0.38, 2.17, -2.64], ["Zr", -2.24, 2.59, -0.46], ["Zr", -2.69, -0.39, 2.14], ["Zr", -1.84, -0.38, -3.08], ["O", -3.5, -1.05, 0.24], ["O", 1.24, -1.93, 2.87]]}}}, "notes": {"on all the methods": ["Charges from +2 to −2 were calculated, in a supercell of 72 atoms whose images lie 9.6 Å apart. There, at one mean-value k-point, away from Γ, VASP relaxed 84 defect structures with PBEsol, and then, with r²SCAN, the best at each charge that the defect held. A relaxation stops, often at its first step in the second functional, once it is predicted to gain under 4 meV more in the first or 8 meV in the second (16 after its first step), and that gain is counted. One that runs out of steps may have up to 50 meV left. The size correction (after Kumagai and Oba) uses a static permittivity of 17 to 23 by axis. Of the structures in PBEsol, 28 began from random distortions, at charges of +1, 0 and −2, and 23 of these came to no usable end. Where PBEsol left other forms near the best there, the lowest few were relaxed in r²SCAN too. Last, two in PBEsol began from the best structure of a nearby charge. That stage found no clearly lower state that is counted.", "Only the nearest neighbours are listed, so longer bonds may be left out.", "Every value leaves out spin–orbit coupling, which in r²SCAN hardly changes the host's gap.", "The host was relaxed with its symmetry kept. On a coarser k-mesh that both codes took, VASP's gap with the supercell's PAW files differs from our DFT code's in HSE06 by +0.003 eV (+0.1%), and in DD-RSH-CAM by +0.014 eV (+0.2%).", "DD-RSH-CAM's share of exact exchange comes from the electronic permittivity in r²SCAN, and wasn't made self-consistent. Fitted to the screening in the random-phase approximation on r²SCAN's bands, its inverse range is 1.47 Å⁻¹.", "The search can still miss a lower structure. In 91 settled defects of a random sample, twelve further random starting structures at each charge that they held lowered the least energy at some Fermi level by over 0.1 eV in 11, in r²SCAN's first supercell. The median of those falls was 0.4 eV (17% of the gap), and the largest 1.9 eV. Counting unstable charges too, 27 of 424 states fell by over 0.1 eV. This record's values include no such further random structures.", "To scale any error here, 0.1 eV is 1.9% of this crystal's gap in HSE06. The tests and other runs of ours that the methods' notes cite mostly used earlier builds of the programs."], "on r²SCAN": ["Aligned by the mean electrostatic potential, HSE06's valence-band top lies 0.70 eV below r²SCAN's, and its conduction-band bottom 0.36 eV above r²SCAN's, whose gap is 4.15 eV with the supercell's settings. Unless it is said below, a deep level stays put while those edges move, so its depth changes by that edge's shift.", "With r²SCAN, VASP also relaxed the states that are stable or nearly so in a larger supercell, of 144 atoms whose images lie 12.5 Å apart, and corrected them likewise. That changed their energies by +0.04 eV at +1, +0.07 eV at 0, −0.02 eV at −1, +0.02 eV at −1 with the hole trapped and +0.06 eV at −2. The results include those changes, while the structures and the relaxation that follows a capture are the first cell's. Any other charge takes the change of the nearest one that was repeated without a trapped carrier. Counting from the valence-band top, the first cell alone gave (+1/0) at 0.88 eV; (0/−2) at 1.26 eV.", "The level (0/−2) takes more than one electron at once, but there the charge −1 lies 0.04 eV higher with its hole self-trapped (and its self-interaction taken out), so near that a negative U isn't shown.", "At a charge of −2, it has 7 O at 2.05 to 2.46 Å, where Zr had 7 O at 2.05 to 2.27 Å. At a charge of 0, it has 7 O at 2.05 to 2.36 Å, where Zr had 7 O at 2.05 to 2.27 Å, and one O atom has moved 0.8 Å off its site, and two O have formed a bond of 1.50 Å. At a charge of +1, with one unpaired electron and 82% of the atoms' spin on two O, it has 7 O at 2.03 to 2.40 Å, where Zr had 7 O at 2.05 to 2.27 Å, and lies 0.4 Å off the site, and one O atom has moved 1.2 Å off its site, and two O have formed a bond of 1.36 Å.", "The following capture's numbers are only for information, and aren't settled, since one of its two states is never stable. At a charge of −1 the defect can capture an electron from the conduction-band bottom, which frees 3.99 eV. The atoms then move, by 2.2 amu^½ Å in mass-weighted distance, and give 1.26 eV to phonons, so the emission peaks at 2.73 eV. Of that relaxation, 0.37 eV is the correction for the cell's size, mostly for the ions' polarisation beyond it. The motion and its forces are only those within the cell. By the forces that set off that motion, the phonons' mean energy is 54 meV, and so the Huang–Rhys factor is 23. That makes the band 0.61 eV wide at half its height in the cold, and 0.69 eV at 300 K. The two states' parabolas cross 1.5 eV up, which is the classical barrier to capture without light. Any error in HSE06's gap passes into these energies. This capture is at the level (−1/−2), 1.22 eV above the valence-band top and 3.99 eV below the conduction-band bottom. That isn't among the levels above, since the state at a charge of −1 misses being stable by 0.04 eV where it comes nearest. In that state the hole traps itself. 76% of its orbital is on one O. The O's 2 bonds to Zr, of 2.00 to 2.09 Å, lengthen by between 0.15 and 0.19 Å, and its bond to Mg, of 2.08 Å, lengthens by 0.05 Å.", "With the Fermi level at the valence-band top, the formation energy is 4.51 eV at a charge of −1. By these runs that charge is never stable.", "O₂ is taken as no richer than at 1000 K and 1 bar, and all else is at 0 K. With the Fermi level less than 2.34 eV below the conduction-band bottom its energy is below zero, so it would form until it had pushed the Fermi level back.", "HSE06 often makes so wide a gap too narrow, by a few tenths of an eV or, in the widest, by over 2 eV, so levels may lie further from one edge or both than is given, and one just inside the true gap may be missed. The edges' error also passes into the formation energies of charged states, and of those with a shallow or localised carrier.", "The chemical potentials rest on energies at 0 K in r²SCAN, by our DFT code, of the elements, the host and any competing phases, each relaxed within its symmetry and searched for lower magnetic states in small cells. Those phases were picked from lists of known and predicted crystals by earlier calculations and learned potentials' estimates, so one may have been missed. Unmeasured cells that seem to be only the host with a little of the guest weren't counted.", "Between the charges +1 and 0 this Mg's Bader charge changes by only 0.01 e, so the carriers that make that difference probably lie mostly on the host's atoms.", "Between the charges 0 and −2 this Mg's Bader charge changes by only 0.01 e, so the carriers that make that difference probably lie mostly on the host's atoms.", "This Mg has no valence electron left to give once the defect's charge is −2, so at 0 the further holes are on the host's atoms."], "on HSE06": ["Our DFT code then relaxed the perfect cell and seven of the defect's structures in HSE06, on the same lattice. The perfect cell's atoms moved by up to 0.01 Å, which gained 0.04 eV, and the defect's structures were given the same moves beforehand. The valence-band top and the gap of 5.29 eV are HSE06's by our DFT code for the crystal's own cell, whose atoms were relaxed likewise, but on a k-mesh and with its symmetry kept. That widened the gap by 0.08 eV.", "At a charge of +2 the last holes include some on the host's atoms, up to 4.9 Å from the guest. Their level of 0.29 eV is hardly deeper, if at all, than that of a hole in the perfect crystal, which we estimate at 0.27 eV. So that charge isn't counted. Whether a charge more positive than +1 is stable isn't known.", "At each structure's end our DFT code searched for a lower electronic state, with the net spin free. The atoms were held in that search, so it can miss a state that is lower only once they have moved. At a charge of +2 the state that counts is that search's, with opposed moments and no net spin, and lies 0.30 eV below the state with no net spin from which the search began, which is part of its gain on relaxing.", "At a charge of +2 the defect was also relaxed from the structure and spin that it has in DD-RSH-CAM, which gave no clearly lower state that it holds tightly.", "With r²SCAN, VASP also relaxed the states that are stable or nearly so in a larger supercell, of 144 atoms whose images lie 12.5 Å apart, and corrected them likewise. That changed their energies by +0.04 eV at +1, +0.07 eV at 0, +0.02 eV at −1 and +0.06 eV at −2. HSE06 wasn't run in that cell, and its energies at those charges are given the same changes. Any other charge takes the change of the nearest one that was repeated without a trapped carrier. Where its own hole is spread and not trapped, that state takes the change of the one without it.", "As the Fermi level rises through the gap, the defect's charge seems to go from +2 to +1, then 0, then −2. (+2/+1) isn't settled, and came out 0.29 eV above the valence-band top and 4.99 eV below the conduction-band bottom. (+1/0) lies 1.04 eV above the valence-band top and 4.24 eV below the conduction-band bottom. (0/−2) lies 1.37 eV above the valence-band top and 3.92 eV below the conduction-band bottom. It takes more than one electron at once (negative U), and there the charge −1 lies 0.33 eV higher.", "Counting from the valence-band top, the study from r²SCAN's energies, in HSE06's gap of 5.21 eV on r²SCAN's structure, has (+1/0) at 0.91 eV; (0/−2) at 1.26 eV.", "At a charge of −2, it has 7 O at 2.04 to 2.48 Å, where Zr had 7 O at 2.05 to 2.27 Å. At a charge of 0, it has 7 O at 2.06 to 2.39 Å, where Zr had 7 O at 2.05 to 2.27 Å, and one O atom has moved 0.8 Å off its site, and two O have formed a bond of 1.47 Å. At a charge of +1, with one unpaired electron and 88% of the atoms' spin on two O, it has 7 O at 2.03 to 2.45 Å, where Zr had 7 O at 2.05 to 2.27 Å, and lies 0.5 Å off the site, and one O atom has moved 1.3 Å off its site, and two O have formed a bond of 1.31 Å. At a charge of +2, it has 6 O at 1.99 to 2.35 Å, where Zr had 7 O at 2.05 to 2.27 Å (of which 1 O is now 2.70 Å away), and lies 0.4 Å off the site, and 2 O atoms have moved 0.9 to 1.1 Å off their sites, and two O have formed a bond of 1.31 Å.", "The defect's own relaxation in HSE06 gained 0.99 eV at +2, 0.13 eV at +1, 0.04 eV at 0, 0.50 eV at −1 and 0.01 eV at −2.", "The following capture's numbers are only for information, and aren't settled, since one of its two states isn't counted as stable. At a charge of 0 the defect can capture an electron from the conduction-band bottom, which frees 3.59 eV. The atoms then move, by 5.4 amu^½ Å in mass-weighted distance, and give 3.67 eV to phonons, which is more than that, so it gives off no light. Of that relaxation, 0.27 eV is the correction for the cell's size, mostly for the ions' polarisation beyond it. The motion and its forces are only those within the cell. By the forces that set off that motion, the phonons' mean energy is 39 meV, and so the Huang–Rhys factor is 94. The two states' parabolas cross 0.00 eV up, which is the classical barrier to capture without light. Any error in HSE06's gap passes into these energies. This capture is at the level (0/−1), 1.70 eV above the valence-band top and 3.59 eV below the conduction-band bottom. That isn't among the levels above, since the state at a charge of −1 misses being stable by 0.33 eV where it comes nearest. In that state, with one unpaired electron and 81% of the atoms' spin on one O, it has 6 O at 2.02 to 2.23 Å, where Zr had 7 O at 2.05 to 2.27 Å (of which 1 O is now 2.57 Å away).", "That near the valence-band top, and at so high a charge, (+2/+1) may not lie in the gap at all, given the error of the correction for the cell's size.", "HSE06 often makes so wide a gap too narrow, by a few tenths of an eV or, in the widest, by over 2 eV, so levels may lie further from one edge or both than is given, and one just inside the true gap may be missed.", "The search can miss holes that are trapped on separate anions, and the hybrid was given a further start for them only where its notes say so, on one choice of atoms. So a state with several holes may lie lower than any here, by some tenths of an eV or more, which would move or add levels on the valence band's side.", "This Mg has no valence electron left to give once the defect's charge is −2, so at 0 and +2 the further holes are on the host's atoms."], "on DD-RSH-CAM": ["Our DFT code then relaxed the perfect cell and seven of the defect's structures in DD-RSH-CAM, on the same lattice. The perfect cell's atoms moved by up to 0.06 Å, which gained 0.17 eV, and the defect's structures were given the same moves beforehand. The valence-band top and the gap of 6.33 eV are DD-RSH-CAM's by our DFT code for the crystal's own cell, whose atoms were relaxed likewise, but on a k-mesh and with its symmetry kept. That widened the gap by 0.17 eV. DD-RSH-CAM's share of exact exchange falls from 100% at short range to 21% at long range, which is the inverse of the crystal's electronic permittivity, and is half way between at 0.3 Å. Where a band edge is made of d levels whose shell isn't full, DD-RSH-CAM's gap can be far too wide: by 1 to 3 eV in the monoxides from MnO to NiO (Liu et al., 2020, J. Phys.: Condens. Matter 32, 015502). In our tests it is 0.7 eV too wide in TiO₂, whose shell is empty, and in LiCoO₂, whose cobalt has no moment, it is 6.5 eV where HSE06 gives 4.2.", "At a charge of +2 the last holes include some on the host's atoms, up to 4.9 Å from the guest. Their level of 1.10 eV is hardly deeper, if at all, than that of a hole in the perfect crystal, which we estimate at 1.12 eV. So that charge isn't counted. Whether a charge more positive than +1 is stable isn't known.", "At each structure's end our DFT code searched for a lower electronic state, with the net spin free. The atoms were held in that search, so it can miss a state that is lower only once they have moved. For the states that count it found none more than 0.03 eV lower.", "At a charge of +2 the defect was also relaxed from the structure and spin that it has in HSE06, which gave the state that counts, whose gain on relaxing is from there.", "With r²SCAN, VASP also relaxed the states that are stable or nearly so in a larger supercell, of 144 atoms whose images lie 12.5 Å apart, and corrected them likewise. That changed their energies by +0.04 eV at +1, +0.07 eV at 0, +0.02 eV at −1 and +0.06 eV at −2. DD-RSH-CAM wasn't run in that cell, and its energies at those charges are given the same changes. Any other charge takes the change of the nearest one that was repeated without a trapped carrier. Where its own hole is spread and not trapped, that state takes the change of the one without it.", "As the Fermi level rises through the gap, the defect's charge seems to go from +2 to +1, then 0, then −2. (+2/+1) isn't settled, and came out 1.10 eV above the valence-band top and 5.23 eV below the conduction-band bottom. (+1/0) lies 1.84 eV above the valence-band top and 4.48 eV below the conduction-band bottom. (0/−2) lies 2.06 eV above the valence-band top and 4.27 eV below the conduction-band bottom. It takes more than one electron at once (negative U), and there the charge −1 lies 0.11 eV higher.", "Counting from the valence-band top, the study from r²SCAN's energies, in HSE06's gap of 5.2 eV, has (+1/0) at 0.91 eV; (0/−2) at 1.26 eV. That puts (+1/0) 4.30 eV and (0/−2) 3.95 eV below HSE06's conduction-band bottom.", "At a charge of −2, it has 7 O at 2.05 to 2.49 Å, where Zr had 7 O at 2.05 to 2.30 Å. At a charge of 0, it has 7 O at 2.06 to 2.41 Å, where Zr had 7 O at 2.05 to 2.30 Å, and lies 0.3 Å off the site, and one O atom has moved 0.9 Å off its site, and two O have formed a bond of 1.46 Å. At a charge of +1, with one unpaired electron and 91% of the atoms' spin on two O, it has 6 O at 2.00 to 2.28 Å, where Zr had 7 O at 2.05 to 2.30 Å (of which 1 O is now 2.49 Å away), and lies 0.5 Å off the site, and one O atom has moved 1.4 Å off its site, and two O have formed a bond of 1.28 Å. At a charge of +2, it has 6 O at 1.99 to 2.33 Å, where Zr had 7 O at 2.05 to 2.30 Å (of which 1 O is now 2.71 Å away), and lies 0.4 Å off the site, and 2 O atoms have moved 0.8 to 1.1 Å off their sites, and two O have formed a bond of 1.29 Å.", "The defect's own relaxation in DD-RSH-CAM gained 0.06 eV at +2, 0.29 eV at +1, 0.06 eV at 0, 0.05 eV at −1 and 0.02 eV at −2.", "The following capture's numbers are only for information, and aren't settled, since one of its two states isn't counted as stable. At a charge of 0 the defect can capture an electron from the conduction-band bottom, which frees 4.16 eV. The atoms then move, by 5.4 amu^½ Å in mass-weighted distance, and give 4.03 eV to phonons, so the emission peaks at 0.12 eV. Of that relaxation, 0.28 eV is the correction for the cell's size, mostly for the ions' polarisation beyond it. The motion and its forces are only those within the cell. By the forces that set off that motion, the phonons' mean energy is 31 meV, and so the Huang–Rhys factor is 129. That makes the band 0.84 eV wide at half its height in the cold, and 1.14 eV at 300 K. The two states' parabolas cross 0.00 eV up, which is the classical barrier to capture without light. Any error in DD-RSH-CAM's gap passes into these energies. This capture is at the level (0/−1), 2.17 eV above the valence-band top and 4.16 eV below the conduction-band bottom. That isn't among the levels above, since the state at a charge of −1 misses being stable by 0.11 eV where it comes nearest. In that state, with one unpaired electron and 87% of the atoms' spin on one O, it has 6 O at 2.02 to 2.23 Å, where Zr had 7 O at 2.05 to 2.30 Å (of which 1 O is now 2.62 Å away).", "The search can miss holes that are trapped on separate anions, and the hybrid was given a further start for them only where its notes say so, on one choice of atoms. So a state with several holes may lie lower than any here, by some tenths of an eV or more, which would move or add levels on the valence band's side.", "This Mg has no valence electron left to give once the defect's charge is −2, so at 0 and +2 the further holes are on the host's atoms."]}, "run_times": ["HSE06 single point, with a search for lower states, in our DFT code, 2 runs (72 atoms): 15 to 16 s each on one H200.", "HSE06 relaxation, with a search for lower states, in our DFT code, 8 runs (72 atoms): 15 to 39 s each on one H200.", "HSE06 band edges of the host in our DFT code (12 atoms): 12 s on 16 vCPUs (AMD EPYC).", "HSE06 relaxation of the host's own cell in our DFT code (12 atoms): 41 s on 8 vCPUs (AMD EPYC).", "HSE06 band edges of the host in our DFT code (12 atoms): 31 s on 8 vCPUs (Intel Xeon).", "DD-RSH-CAM single point, with a search for lower states, in our DFT code, 2 runs (72 atoms): 24 to 27 s each on one H200.", "DD-RSH-CAM relaxation, with a search for lower states, in our DFT code, 9 runs (72 atoms): 20 to 48 s each on one H200.", "DD-RSH-CAM band edges of the host in our DFT code (12 atoms): 20 s on 16 vCPUs (AMD EPYC).", "DD-RSH-CAM relaxation of the host's own cell in our DFT code (12 atoms): 230 s on 8 vCPUs (Intel Xeon).", "DD-RSH-CAM band edges of the host in our DFT code (12 atoms): 51 s on 8 vCPUs (AMD EPYC).", "HSE06 single point of a reference in our DFT code, 2 runs (2 atoms): 24 to 41 s each on 8 vCPUs (AMD EPYC).", "r²SCAN single point, with a search for lower states, in our DFT code, 4 runs (72 atoms): 33 to 62 s each on 8 vCPUs (AMD EPYC).", "r²SCAN single point of a reference in our DFT code, 2 runs (2 atoms): 4 to 8 s each on 8 vCPUs (AMD EPYC).", "G₀W₀ of the host in our DFT code (12 atoms): 22 s on 16 vCPUs (AMD EPYC).", "G₀W₀ of a doped supercell in our DFT code (72 atoms): 37 s on 16 vCPUs (AMD EPYC)."]}